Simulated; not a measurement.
{"material": "AlN with La on 8.33% of the cation sites, as a (0001) film at +2% biaxial strain", "wanted": "its permittivity, stiffness and piezoelectric constants", "series": ["AlN with 4 X on cation sites, in a cell of 48 formula units, as a film at +2% strain: the element X changes", "AlN with 4 La on cation sites, in a cell of 48 formula units, as a film: the strain changes", "Wurtzites with 4 La on cation sites, in a cell of 48 formula units, as a film at +2% strain: the host changes", "AlN with n La on cation sites, in a cell of 48 formula units, as a film at +2% strain: the number n changes"], "method": "Plane-wave PAW DFT in our DFT code, at 0 K, in a neutral periodic cell of 48 formula units, Al44La4N48, with a smooth cutoff centred at 570 eV (510 in HSE06). Structures were searched with the learned potential PET-MAD, and relaxed on the forces of r²SCAN+rVV10. The cations are in one fixed quasi-random arrangement. The film is a bulk cell with no surfaces, whose plane is held at this strain from the same composition's stress-free wurtzite phase (positive is tensile). Its height is free. Values in r²SCAN, PBEsol and LDA are each relaxed again in that functional, on its own lattice. Gaps are between the last filled and the first empty level on four k-points that include Γ, after a search for lower electronic states, and HSE06's are on the r²SCAN+rVV10 structures. Optical permittivities and Born charges are by perturbation theory, on k-points that our DFT code refines. The ions' harmonic response, the stiffness and the Berry phases are by finite differences on the k-point (¼, ¼, ¼).", "definitions": "Permittivities are relative and at fixed strain, stiffnesses are at fixed field, and piezoelectric constants are the proper ones. All are those of one domain, with no part from moving walls, hopping defects or a change of phase. Axis 3 is c, from a cation to the anion that it bonds along c, and the tensors are averaged about it. d33f = e33/C33 and e31f = e31 − e33·C13/C33 are a clamped film's, kt² = e33²/(e33² + ε₀·ε33·C33), and the sound speed is the longitudinal one at open circuit. Stiffnesses are the slopes of the stress in the strained state, and C13 is that of σ3. The effective polar frequency is that at which one vibration with all the Born charges' strength would give the ions' part of the permittivity. The shifts are means along axis 3, for a field or a strain along it, and linearity is tested only there. Coordinations are Hoppe's effective ones.", "known_errors": ["Mean errors of r²SCAN+rVV10 against measurements at room temperature, with marks that were set beforehand: undoped wurtzites' stiffness, 5% on 15 values (mark 10%); undoped wurtzites' piezoelectric constants, 17% on 6 values (mark 20%); undoped wurtzites' static permittivity, 8% on 5 values (mark 15%); AlScN's stiffness, 5% on 14 values (mark 10%) and 8% on 6 changes with doping (mark 50%); AlScN's piezoelectric constants e, 10% on 11 values (mark 20%) and 22% on 2 changes with doping (mark 50%); AlScN's piezoelectric constants d, 13% on 7 values (mark 30%); d33 in wurtzite alloys other than AlScN, 57% on 4 values (mark 30%), which misses; their gain in d33, 37% on 6 changes with doping (mark 50%); AlN alloys' coupling, 36% on 7 values (mark 30%) and 65% on 2 changes with doping (mark 50%), which misses; AlN alloys' sound speed, 6% on 5 values (mark 7%) and 20% on 3 changes with doping (mark 50%); AlN alloys' static permittivity, 19% on 8 values (mark 20%); wurtzites' optical permittivity, 12% on 11 values (mark 10%) and 37% on 5 changes with doping (mark 50%), which misses.", "For AlN and its alloys alone, the sizes were off by these amounts: static permittivity −35 to +15% (9 values); constants e −13 to +24% (14 values); constants d −22 to +28% (9 values); coupling −4 to +94% (7 values); stiffness −16 to +14% (19 values); optical permittivity −6 to −3% (3 values).", "Most alloys' measured values are films' or resonators', and laboratories differ by up to about half, so that error may not all be the method's. Strained films, GaN's piezoelectric constants and hosts other than AlN, GaN and ZnO weren't checked against measurements.", "Against denser k-meshes, in three alloys, the semilocal permittivities, stiffnesses and e33 moved by 0.2% at most, and the shears' e by under 2%.", "In 8 polar cells VASP, along our DFT code's patterns of shifts, differed on average by 12.6% in the ions' part of ε33, 1.2% in e33 and 0.3% in C33.", "In 12 nitride alloys, the standard deviation between two or three quasi-random arrangements was 0 to 8% in e33, 1 to 12% in d33f and 0 to 5% in ε33."], "phases": {"wurtzite": {"static_permittivity_33": {"r²SCAN+rVV10": 11.8, "r²SCAN": 11.8, "PBEsol": 12.69, "LDA": 12.4}, "static_permittivity_11": {"r²SCAN+rVV10": 9.85, "r²SCAN": 9.89, "PBEsol": 10.42, "LDA": 10.2}, "optical_permittivity_33": {"r²SCAN+rVV10": 4.82, "r²SCAN": 4.8, "PBEsol": 5.29, "LDA": 5.19}, "optical_permittivity_11": {"r²SCAN+rVV10": 4.72, "r²SCAN": 4.7, "PBEsol": 5.15, "LDA": 5.06}, "e33_C_per_m2": {"r²SCAN+rVV10": 1.92, "r²SCAN": 1.86, "PBEsol": 2.06, "LDA": 2.13}, "e31_C_per_m2": {"r²SCAN+rVV10": -0.48, "r²SCAN": -0.45, "PBEsol": -0.54, "LDA": -0.57}, "e15_C_per_m2": {"r²SCAN+rVV10": -0.3, "r²SCAN": -0.28, "PBEsol": -0.32, "LDA": -0.35}, "d33f_pm_per_V": {"r²SCAN+rVV10": 6.56, "r²SCAN": 6.35, "PBEsol": 7.75, "LDA": 7.67}, "e31f_C_per_m2": {"r²SCAN+rVV10": -1.17, "r²SCAN": -1.1, "PBEsol": -1.35, "LDA": -1.41}, "thickness_coupling_kt2_percent": {"r²SCAN+rVV10": 10.8, "r²SCAN": 10.2, "PBEsol": 12.4, "LDA": 13.0}, "C33_GPa": {"r²SCAN+rVV10": 293, "r²SCAN": 293, "PBEsol": 266, "LDA": 278}, "C11_GPa": {"r²SCAN+rVV10": 308, "r²SCAN": 306, "PBEsol": 288, "LDA": 301}, "C12_GPa": {"r²SCAN+rVV10": 111, "r²SCAN": 108, "PBEsol": 109, "LDA": 115}, "C13_GPa": {"r²SCAN+rVV10": 104, "r²SCAN": 102, "PBEsol": 105, "LDA": 110}, "C44_GPa": {"r²SCAN+rVV10": 105, "r²SCAN": 105, "PBEsol": 96, "LDA": 100}, "sound_speed_along_c_km_per_s": {"r²SCAN+rVV10": 9.46, "r²SCAN": 9.46, "PBEsol": 9.12, "LDA": 9.24}, "gap_eV": {"r²SCAN+rVV10": 3.34, "r²SCAN": 3.36, "PBEsol": 2.73, "LDA": 2.88, "HSE06": 4.16}, "lattice_constants_A": {"r²SCAN+rVV10": [3.243, 5.007], "r²SCAN": [3.248, 5.016], "PBEsol": [3.25, 5.004], "LDA": [3.225, 4.965]}, "what_explains_them_in_r²SCAN+rVV10": {"c_over_a": 1.544, "mean_u": 0.3888, "least_and_most_buckling_of_a_column_A": [0.31, 0.64], "volume_per_cation_site_A3": 22.8, "density_g_per_cm3": 3.664, "by_element": {"Al": {"coordination": 3.9, "bond_A": 1.921, "bader_charge_e": 2.49, "born_charge_11_33_e": [2.58, 2.74], "shift_against_N_pm_per_MV_per_cm": 0.29, "shift_against_N_pm_per_percent_of_strain": 1.09}, "La": {"coordination": 4.2, "bond_A": 2.341, "bader_charge_e": 1.83, "born_charge_11_33_e": [3.8, 3.85], "shift_against_N_pm_per_MV_per_cm": 0.37, "shift_against_N_pm_per_percent_of_strain": 1.81}, "N": {"coordination": 3.7, "bond_A": 1.926, "bader_charge_e": -2.43, "born_charge_11_33_e": [-2.68, -2.83]}}, "mean_stress_in_the_plane_GPa": 7.5, "effective_polar_frequency_11_33_per_cm": [562, 510], "ions'_part_of_the_permittivity_33": {"linear": 6.97, "between fields of ±1 MV/cm": 6.96}, "with_the_ions_clamped": {"e33_C_per_m2": -0.43, "C33_GPa": 400}, "ions'_part_of_e33_C_per_m2": {"linear": 2.35, "between strains of ±0.5%": 2.35}}}}, "changes": {"from": "AlN with La on 8.33% of the cation sites, as a (0001) film at 0% biaxial strain", "the wurtzite phase's static permittivity along c": {"r²SCAN+rVV10": 0.47, "r²SCAN": 0.45, "PBEsol": 0.58, "LDA": 0.55, "methods_agree_on_the_sign": "yes"}, "the wurtzite phase's e33, in C/m²": {"r²SCAN+rVV10": 0.42, "r²SCAN": 0.41, "PBEsol": 0.45, "LDA": 0.45, "methods_agree_on_the_sign": "yes"}, "the wurtzite phase's d33 with its plane clamped, in pm/V": {"r²SCAN+rVV10": 2.1, "r²SCAN": 2.03, "PBEsol": 2.56, "LDA": 2.52, "methods_agree_on_the_sign": "yes"}, "the wurtzite phase's thickness coupling kt², in %": {"r²SCAN+rVV10": 4.5, "r²SCAN": 4.3, "PBEsol": 5.2, "LDA": 5.4, "methods_agree_on_the_sign": "yes"}, "the wurtzite phase's C33, in GPa": {"r²SCAN+rVV10": -44, "r²SCAN": -43, "PBEsol": -44, "LDA": -47, "methods_agree_on_the_sign": "yes"}}, "r²SCAN+rVV10_structure_of_the_wurtzite_phase": {"cell_A": [[9.729, 0.0, 0.0], [0.0, 11.234, 0.0], [0.0, 0.0, 10.014]], "fractional_positions": {"Al": "0.9976 0.0037 0.0005; 0.1634 0.2513 0.9987; 0.0017 0.1670 0.2503; 0.1527 0.4143 0.2437; 0.9920 0.9985 0.5002; 0.1573 0.2536 0.4983; 0.9994 0.1669 0.7487; 0.1574 0.4203 0.7589; 0.9966 0.5015 0.0007; 0.1623 0.7500 0.0025; 0.0038 0.6690 0.2500; 0.1556 0.9165 0.2426; 0.9909 0.4972 0.5013; 0.1561 0.7565 0.4999; 0.0018 0.6651 0.7506; 0.1593 0.9157 0.7618; 0.3314 0.0009 0.9996; 0.5016 0.2445 0.0107; 0.3282 0.1760 0.2440; 0.5136 0.4034 0.2418; 0.5106 0.2418 0.4881; 0.3299 0.1577 0.7577; 0.3286 0.5041 0.0130; 0.4932 0.7545 0.9916; 0.3256 0.6865 0.2470; 0.5025 0.9220 0.2395; 0.5076 0.7558 0.5124; 0.3221 0.6746 0.7575; 0.5015 0.9172 0.7612; 0.6705 0.0011 0.9987; 0.8345 0.2488 0.9991; 0.6738 0.1608 0.2491; 0.8382 0.4080 0.2516; 0.6783 0.9935 0.4977; 0.8341 0.2471 0.4989; 0.6681 0.1542 0.7455; 0.8407 0.4147 0.7522; 0.6723 0.4945 0.0038; 0.8422 0.7553 0.9940; 0.8425 0.9219 0.2487; 0.6840 0.4962 0.5078; 0.8377 0.7506 0.5118; 0.6741 0.6696 0.7488; 0.8370 0.9175 0.7514", "La": "0.3355 0.0001 0.4920; 0.4962 0.4051 0.7505; 0.3313 0.5017 0.4775; 0.6646 0.6733 0.2481", "N": "0.9997 0.0079 0.1892; 0.1618 0.2518 0.1868; 0.9986 0.1621 0.4439; 0.1295 0.4052 0.4296; 0.0004 0.0020 0.6937; 0.1682 0.2514 0.6947; 0.9998 0.1676 0.9395; 0.1635 0.4176 0.9513; 0.9940 0.5035 0.1902; 0.1609 0.7515 0.1904; 0.9970 0.6622 0.4449; 0.1329 0.9084 0.4297; 0.9986 0.4990 0.6940; 0.1604 0.7563 0.6937; 0.0016 0.6649 0.9402; 0.1612 0.9164 0.9527; 0.3288 0.0060 0.2008; 0.5045 0.2386 0.1967; 0.3295 0.2040 0.4287; 0.5393 0.4021 0.4400; 0.3274 0.9923 0.7281; 0.4969 0.2067 0.6744; 0.3332 0.1705 0.9484; 0.4957 0.4153 0.9817; 0.3307 0.5050 0.2099; 0.4705 0.7693 0.1738; 0.3343 0.7096 0.4368; 0.5368 0.9025 0.4264; 0.3030 0.5165 0.7107; 0.4969 0.7519 0.7050; 0.3278 0.6690 0.9472; 0.5032 0.9219 0.9482; 0.6732 0.9989 0.1879; 0.8376 0.2450 0.1918; 0.6752 0.1566 0.4392; 0.8363 0.4117 0.4430; 0.6700 0.9908 0.6920; 0.8309 0.2478 0.6918; 0.6663 0.1677 0.9397; 0.8358 0.4132 0.9420; 0.6767 0.4739 0.1875; 0.8641 0.7672 0.1807; 0.6698 0.6640 0.4823; 0.8364 0.9117 0.4425; 0.6934 0.5082 0.6964; 0.8407 0.7540 0.7016; 0.6680 0.6670 0.9507; 0.8350 0.9209 0.9401"}}, "run_times": ["one phase's search with PET-MAD, and its r²SCAN+rVV10 relaxations in our DFT code (96 atoms): 164 s on 4 vCPUs (AMD EPYC).", "one phase's search with PET-MAD, and its r²SCAN+rVV10 relaxations in our DFT code (96 atoms): 126 s on 8 vCPUs (AMD EPYC).", "one phase's r²SCAN+rVV10 relaxations in our DFT code as a clamped film, with starts and steps from PET-MAD (96 atoms): 165 s on 8 vCPUs (Intel Xeon).", "r²SCAN+rVV10 relaxations and responses to fields and strains, for 1 phase, in our DFT code (96 atoms): 1,517 s on 16 vCPUs (Intel Xeon).", "the phases relaxed again in r²SCAN, in our DFT code, with steps from PET-MAD (96 atoms): 157 s on 8 vCPUs (Intel Xeon).", "r²SCAN relaxations and responses to fields and strains, for 1 phase, in our DFT code (96 atoms): 673 s on 16 vCPUs (Intel Xeon).", "the phases relaxed again in PBEsol, in our DFT code, with steps from PET-MAD (96 atoms): 89 s on 8 vCPUs (AMD EPYC).", "PBEsol relaxations and responses to fields and strains, for 1 phase, in our DFT code (96 atoms): 733 s on 16 vCPUs (Intel Xeon).", "the phases relaxed again in LDA, in our DFT code, with steps from PET-MAD (96 atoms): 69 s on 8 vCPUs (AMD EPYC).", "LDA relaxations and responses to fields and strains, for 1 phase, in our DFT code (96 atoms): 429 s on 16 vCPUs (Intel Xeon).", "HSE06 single points in our DFT code, with a search for lower electronic states (96 atoms): 102 s on 16 vCPUs (AMD EPYC)."]}